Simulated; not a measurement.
{"material": "amorphous Al₂O₃", "defect": "Zn in place of Al", "method": "These results are calculated by density functional theory, in the hybrid HSE06 unless a key names another functional. The film is modelled by 6 periodic cells, with no surface, which were chosen from 8 for a low energy and a wide gap. First the learned potential PET-MAD-S 1.6 quenched them from the melt at about 60 K/ps, with springs to keep hot anions from pairing. r²SCAN then aged each by keeping whichever of over 100 local disturbances lowered it, and r²SCAN+rVV10 relaxed it to zero stress. Plain r²SCAN then relaxed its atoms once more. Each site is a random Al atom of a cell. The film only relaxes about the defect, and isn't melted or annealed with it, so an impurity that was there during growth may be bonded otherwise. Our plane-wave PAW DFT code relaxed each charge at fixed volume and spin, first in r²SCAN (500 eV) from distorted starts and from the neighbouring charges' structures, and then in HSE06 (450 eV) from the best of those, at the k-point (¼, ¼, ¼), with Γ too for the band edges. Spin–orbit coupling and zero-point motion are left out. Charged cells have Kumagai and Oba's correction, and vertical levels that of Gake et al., both in our own code, with the film's dielectric constants from perturbation theory in r²SCAN, at Γ in one to three of its cells.", "known_error": "In our tests, mostly on vacancies, H and main-group guests in oxides and nitrides, a site's thermodynamic level in HSE06 moved by 0.05 eV in VASP at the same structures (root mean square), by 0.2 in a cell four times as large, and by 0.2 with 60% more starts, which moved a mean of six sites by 0.1. Most hardly moved, and a few by 1 eV or more. Those starts moved HSE06's vertical levels by 0.4 eV, and formation energies in both HSE06 and r²SCAN by 0.2, apart from two sites in Si₃N₄. Where we compared them, HSE06's gaps of such cells lay from about 1.5 eV under measured ones (SiO₂ and AlN) to about 1 over (Nb₂O₅), so whether a level near an edge is in a real film's gap isn't settled.", "check_against_measurements": "In HSE06, eleven vertical levels in amorphous oxides were 0.9 eV from measured absorption, photoemission and detrapping energies (root mean square), which misses our bar of 0.6, though an absorption also has the attraction that these leave out. The error in a change was 1.2 eV, against 2.1 for predicting none. HSE06's thermodynamic levels in two silicate glasses failed against redox potentials in melts: under 80% of pairs were in order, and changes were worse than predicting none. A melt compensates each charge and these cells don't, and the errors follow the defect's charge, by about 1 eV for each unit.", "definitions": "A level is the Fermi level at which two relaxed charges are equal in energy, whatever barrier lies between them. A vertical level keeps the atoms of its first charge, and has no attraction between electron and hole. Each method's edges are its own highest filled and lowest empty levels of the same cell with nothing added. They can be tail states, and they and the film's own traps can lie on the miscoordinated atoms that a fast quench leaves. U is the level at which a charge gains an electron less that at which it loses one. It is given only at sites where every carrier is on or beside the defect, and the spin on the Zn changes in both steps with no bond between anions made or broken, so its mean needn't be the difference of the mean levels. A carrier counts as spread if under about half of it lies in a sphere of 15 atoms' volume. So small a cell can't hold a shallow, hydrogen-like state. A state with no unpaired electron is spin-restricted. Each method has its own state of each charge, which is the lowest that it found, except that one with a spread carrier has to be 0.7 eV lower to count, and one with a carrier trapped elsewhere 0.5 eV. Charges that weren't tried can be lower, as the film itself can trap further carriers. A bond is any contact within 0.45 Å of the covalent radii's sum that no third atom bridges at over 80°. Formation energies have the Fermi level at the method's own valence edge, and exchange atoms with hcp Zn and fcc Al. They leave out what the glass itself gained, where undoing the defect shows a gain. If the Zn held all the change, its formal valence would be the charge plus 3.", "charges_tried": ["0", "−1"], "sites": 6, "levels": [{"charges": "0/−1", "above_valence_edge_in_hse06_ev": {"mean": 0.89, "standard_deviation": 0.17, "sites": 6}, "below_conduction_edge_in_hse06_ev": {"mean": 4.57, "standard_deviation": 0.2, "sites": 6}, "above_valence_edge_by_site_in_hse06_ev": [1.0, 0.94, 0.91, 0.83, 0.59, 1.1], "above_valence_edge_where_all_carriers_are_on_or_beside_the_defect_in_hse06_ev": {"mean": 0.86, "standard_deviation": 0.18, "sites": 4}, "above_valence_edge_in_r2scan_ev": {"mean": 0.33, "standard_deviation": 0.22, "sites": 6}, "notes_on_hse06": ["At 4 of the 6 sites the spin changes on the atoms beside the Zn, and hardly on the Zn itself.", "At 2 of the 6 sites a carrier lies mainly on the film's atoms beyond the defect's first neighbours at charge 0, in a trap that the film has anyway or that the defect made."]}], "vertical_levels": [{"from_charge": "0", "to_charge": "−1", "above_valence_edge_in_hse06_ev": {"mean": 2.51, "standard_deviation": 0.25, "sites": 4}, "below_conduction_edge_in_hse06_ev": {"mean": 3.0, "standard_deviation": 0.24, "sites": 4}, "above_valence_edge_by_site_in_hse06_ev": [2.41, 2.53, 2.85, null, 2.26, null], "notes_on_hse06": ["At 2 of the 6 sites there is no value, as a carrier lay away from the defect, the orbital nearest the gap wasn't the defect's, the changed state wasn't found on it, or a calculation failed. The mean leaves such sites out."]}, {"from_charge": "−1", "to_charge": "0", "above_valence_edge_in_hse06_ev": {"mean": 0.06, "standard_deviation": 0.05, "sites": 2}, "below_conduction_edge_in_hse06_ev": {"mean": 5.35, "standard_deviation": 0.24, "sites": 2}, "above_valence_edge_by_site_in_hse06_ev": [null, 0.03, null, null, null, 0.1], "notes_on_hse06": ["At 4 of the 6 sites there is no value, as a carrier lay away from the defect, the orbital nearest the gap wasn't the defect's, the changed state wasn't found on it, or a calculation failed. The mean leaves such sites out."]}], "states_in_hse06": [{"charge": "0", "sites_by_where_its_carriers_lie": {"on or beside the defect": 4, "some trapped elsewhere in the film": 2}, "sites_where_it_is_the_lowest_of_the_charges_tried_somewhere_in_the_gap": 6, "sites_by_unpaired_electrons": {"1": 6}, "sites_by_element_with_most_spin": {"O": 6}, "the_guests_spin_and_bonds_are_of": "the 4 of these sites with no carrier elsewhere", "spin_on_the_added_Zn_where_the_state_has_unpaired_electrons": {"mean": 0.01, "standard_deviation": 0.02, "sites": 4}, "bonds_of_the_added_Zn": {"O": {"mean_number": 4.2, "mean_length_angstrom": 1.97}}, "formation_energy_in_r2scan_ev": {"mean": 5.9, "standard_deviation": 0.21, "sites": 6}}, {"charge": "−1", "sites_where_it_is_the_lowest_of_the_charges_tried_somewhere_in_the_gap": 6, "sites_by_unpaired_electrons": {"0": 6}, "bonds_of_the_added_Zn": {"O": {"mean_number": 4.3, "mean_length_angstrom": 1.99}}, "formation_energy_in_r2scan_ev": {"mean": 6.23, "standard_deviation": 0.38, "sites": 6}}], "film": {"cells": 6, "atoms_in_a_cell": {"Al": 44, "O": 66}, "atoms_of_all_its_cells_by_number_of_bonds_in_r2scan": {"Al": {"4": 123, "5": 122, "6": 19}, "O": {"2": 13, "3": 342, "4": 41}}, "density_in_r2scan_rvv10_g_per_cm3": 3.18, "static_dielectric_constant_in_r2scan": 7.95, "electronic_dielectric_constant_in_r2scan": 2.79, "gap_in_hse06_ev": 5.46, "gap_in_r2scan_ev": 4.36, "cells_found_to_trap_one_hole_stably_with_nothing_added_in_hse06": "6 of 6", "level_of_that_hole_above_valence_edge_in_hse06_ev": {"mean": 0.62, "standard_deviation": 0.25, "sites": 6}, "cells_found_to_trap_one_electron_stably_with_nothing_added_in_hse06": "0 of 6"}, "run_times": ["a batch of r²SCAN relaxations in our DFT code, 45 runs (110 atoms): 11 to 515 s each on 16 vCPUs (AMD EPYC).", "a batch of r²SCAN single points in our DFT code, 6 runs (110 atoms): 9 to 12 s each on 16 vCPUs (AMD EPYC).", "a batch of HSE06 relaxations in our DFT code, 24 runs (110 atoms): 37 to 1,068 s each on 16 vCPUs (AMD EPYC).", "a batch of HSE06 single points in our DFT code, 11 runs (110 atoms): 19 to 232 s each on 16 vCPUs (AMD EPYC)."]}